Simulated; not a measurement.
{"formula": "Mn3OF5", "space_group": "C2/m", "property": "band gap", "method": {"name": "HSE06, without phonons or spin–orbit coupling", "program": "dft", "known_error": "In our tests on 44 magnetic insulators of 3d metals, HSE06 missed the measured gap, mostly an edge of absorption, by 0.7 eV on average, and was usually too wide."}, "notes": ["The least direct gap is taken within one spin.", "Coordinates of k are in the reciprocal axes of the conventional cell.", "The remaining notes are on the crystal's structure and ground state.", "r²SCAN+U can choose the wrong magnetic order, or give one to a crystal that really has none."], "caution": "The crystal's structure or ground state is in some doubt; see the notes after the results.", "values": {"band_gap_eV": 1.51, "gap_type": "indirect", "valence_top_at": "zone-boundary point k = (0.5, 0.5, −0.5)", "conduction_bottom_at": "zone-boundary point k = (1, 0, 0)", "least_direct_gap_eV": 1.8, "least_direct_gap_at": "zone-boundary point k = (0.5, 0.5, 0)", "sizes_of_the_largest_moments_within_atomic_spheres_μB": {"Mn": 4.2}}, "structure": {"cell": {"a": 9.346, "b": 6.917, "c": 7.208, "beta": 109.7}, "sites": [["Mn", "2a", 0, 0, 0], ["Mn", "2c", 0, 0, 0.5], ["Mn", "4i", 0.3097, 0, 0.355], ["Mn", "4i", 0.3374, 0, 0.8349], ["O", "4i", 0.077, 0, 0.2843], ["F", "4g", 0, 0.2957, 0], ["F", "4i", 0.2273, 0, 0.0379], ["F", "4i", 0.4593, 0, 0.647], ["F", "8j", 0.1721, 0.1916, 0.6463]], "relaxed_in": "r²SCAN+U (U = 1.7 eV on Mn)", "starting_structure": "a calculated one from the Materials Project"}, "ground_state": {"method": "r²SCAN+U", "program": "dft", "energy_above_hull_meV_per_atom": 40, "band_gap_eV": 0.63, "magnetic_order": "ferrimagnetic"}, "notes_on_the_results": {"notes": ["Both edges belong to the majority spin.", "The remaining notes are on the crystal's structure and ground state.", "Another structure of this formula, one from the Materials Project in space group C2/m too but with its atoms arranged differently, lies 18 meV per atom below the crystal."]}, "run_times": {"this_property": ["HSE06 single point with band energies (18 atoms, 45 k-points, bands at 6 k-points, spin-polarised): 48 s on 16 vCPUs (AMD EPYC)."]}}